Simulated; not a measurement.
{"formula": "Ni7Ge3", "space_group": "C2/m", "property": "plasma frequency and Fermi velocity", "method": {"name": "r²SCAN", "program": "The DFT code and BoltzTraP2 26.3.1", "known_error": "In our tests on 28 metals, its plasma frequencies missed the measured ones by 13% in the median and were mostly too high, most of all in the magnets Fe and FeSn, at 1.7 and 2.6 times the measured."}, "notes": ["BoltzTraP2 interpolated the bands from 4340 irreducible k-points. The sums over the Fermi surface are at 300 K, without spin–orbit coupling. The plasma frequency is Drude's, unscreened. All electrons are taken to have one mean free path λ, which isn't calculated. Correlations that make electrons heavier are left out."], "values": {"plasma_frequency_eV": 3.81, "rms_fermi_velocity_1e5_m_per_s": 3.64, "resistivity_times_mean_free_path_1e-16_ohm_m2": 13.4, "lowest_plasma_frequency_eV": 2.96, "highest_plasma_frequency_eV": 4.68, "resistivity_times_mean_free_path_along_best_axis_1e-16_ohm_m2": 9.95, "resistivity_times_mean_free_path_along_worst_axis_1e-16_ohm_m2": 19.0}, "structure": {"cell": {"a": 12.743, "b": 3.645, "c": 5.02, "beta": 103.56}, "sites": [["Ni", "2a", 0, 0, 0], ["Ni", "4i", 0.2036, 0, 0.6314], ["Ni", "4i", 0.3859, 0, 0.1515], ["Ni", "4i", 0.4113, 0, 0.6679], ["Ge", "2c", 0, 0, 0.5], ["Ge", "4i", 0.191, 0, 0.1514]], "relaxed_in": "r²SCAN", "starting_structure": "a calculated one from the Alexandria database"}, "ground_state": {"method": "r²SCAN", "program": "dft", "energy_above_hull_meV_per_atom": 38, "magnetic_order": "none"}, "notes_on_the_results": {"notes": ["The plasma frequency is 4.68 eV at 8° from the normal to the bc plane, 3.57 along b and 2.96 at 8° from c, with a root mean square of 3.81. On their own k-mesh, these sums have 0.48 states per eV and atom at the Fermi level.", "The resistivity times λ is 9.95 × 10⁻¹⁶ Ω m² at 7° from the normal to the bc plane, 14.1 along b and 19.0 at 7° from c, with a harmonic mean of 13.4."]}, "run_times": {"this_property": ["r²SCAN single point with band energies, 11 runs (10 atoms, 392 k-points): from 13 s (bands at 320 k-points) to 37 s (bands at 1,085 k-points) on 16 vCPUs (AMD EPYC), summing to 4.1 min.", "BoltzTraP2, band interpolation and Boltzmann transport, 3 runs (10 atoms, 6 bands): from 5 s (195 irreducible k-points) to 11 s (1,403 irreducible k-points) on 4 vCPUs (AMD EPYC), summing to 21 s.", "BoltzTraP2, band interpolation and Boltzmann transport (10 atoms, 6 bands, 4,340 irreducible k-points): 49 s on 32 vCPUs (AMD EPYC).", "Together these used 93 vCPU-minutes."]}}